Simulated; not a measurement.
{"formula": "Y12MgCo5", "space_group": "Immm", "property": "electric field gradients and quadrupole couplings", "method": {"name": "r²SCAN", "program": "dft", "known_error": "In our tests on 74 crystals, none a known magnet or with a U, 83 quadrupole couplings lay typically 10% from the measured ones, but small ones can be far off, and in four salts with nearly degenerate d orbitals Fe's Mössbauer splittings were mostly 1.6 to 3 times too large."}, "notes": ["The gradients are for atoms at rest. Vzz is the tensor's principal value of largest size. A coupling is the size of eQVzz/h, for the isotope's tabulated quadrupole moment Q (Stone, IAEA, INDC(NDS)-0833, 2021). A site's number counts its element's sites in the structure's order.", "The gradients are those of the magnetic state, whose order, uneven filling of the orbitals or slight distortion can give a site a gradient or an asymmetry that the structure's symmetry forbids. Where it makes a site's atoms differ, the largest is given. An NQR line leaves out the hyperfine field of that order, which would split it.", "The remaining notes are on the crystal's structure and ground state.", "r²SCAN puts the magnetic metals Cr, Fe and Co too low in energy beside many of their compounds, so one that has been made can seem unstable, most of all where that element is among its competing phases.", "r²SCAN can give a metal moments that are too large, or that the real one lacks, and can choose the wrong order."], "caution": "Some of these results are doubtful; see the notes after them.", "structure": {"cell": {"a": 9.506, "b": 9.584, "c": 9.994}, "sites": [["Y", "8l", 0, 0.1964, 0.2894], ["Y", "8m", 0.3041, 0, 0.1841], ["Y", "8n", 0.2115, 0.3182, 0], ["Mg", "2a", 0, 0, 0], ["Co", "2c", 0.5, 0.5, 0], ["Co", "4h", 0, 0.3823, 0.5], ["Co", "4j", 0.5, 0, 0.3919]], "relaxed_in": "r²SCAN", "starting_structure": "a calculated one from the Alexandria database"}, "values": {"sites": {"Y1": {"Vzz_1e21_V_per_m2": 3.98, "asymmetry": 0.42}, "Y2": {"Vzz_1e21_V_per_m2": -2.96, "asymmetry": 0.22}, "Y3": {"Vzz_1e21_V_per_m2": -4.75, "asymmetry": 0.34}, "Mg": {"Vzz_1e21_V_per_m2": 0.2, "asymmetry": 0.77, "isotope": "25Mg", "quadrupole_coupling_size_MHz": 0.978, "highest_NQR_line_MHz": 0.268}, "Co1": {"Vzz_1e21_V_per_m2": -5.39, "asymmetry": 0.01, "Vzz_axis": "along a", "isotope": "59Co", "quadrupole_coupling_size_MHz": 54.7, "highest_NQR_line_MHz": 11.7}, "Co2": {"Vzz_1e21_V_per_m2": -3.28, "asymmetry": 0.08, "Vzz_axis": "along a", "isotope": "59Co", "quadrupole_coupling_size_MHz": 33.3, "highest_NQR_line_MHz": 7.13}, "Co3": {"Vzz_1e21_V_per_m2": 5.6, "asymmetry": 0.63, "Vzz_axis": "along c (towards a neighbouring Co)", "isotope": "59Co", "quadrupole_coupling_size_MHz": 56.8, "highest_NQR_line_MHz": 11.7}}}, "ground_state": {"method": "r²SCAN", "program": "dft", "energy_above_hull_meV_per_atom": 7, "magnetic_order": "antiferromagnetic"}, "notes_on_the_results": {"notes": ["By Löwdin's projections, Co1's d orbitals hold 7.82 electrons, and dxy + dx²−y² − (dxz + dyz)/2 − dz² is 0.00, with z along the axis of Vzz; Co2's d orbitals hold 7.94 electrons, and dxy + dx²−y² − (dxz + dyz)/2 − dz² is −0.03, with z along the axis of Vzz; Co3's d orbitals hold 7.94 electrons, and dxy + dx²−y² − (dxz + dyz)/2 − dz² is +0.17, with z along the axis of Vzz. These counts move charge from anions to cations, so they compare only between sites with like neighbours, and to about 0.03 electron. A positive imbalance makes Vzz more positive, but uneven p orbitals, which aren't counted, often outweigh it.", "At Y1, Y2, Y3 and Mg, a coarser mesh of k-points may change the gradient by up to a quarter, or by 0.04 × 10²¹ V/m² where it is small."]}, "run_times": {"this_property": ["r²SCAN single point with electric field gradients, 2 runs (36 atoms, spin-polarised): 2.7 min (54 k-points) and 5.2 min (108 k-points) on 16 vCPUs (AMD EPYC).", "r²SCAN single point (36 atoms, 96 k-points, spin-polarised): 4.9 min on 16 vCPUs (AMD EPYC).", "Together these used 3.4 vCPU-hours."]}}